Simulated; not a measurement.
{"formula": "Hf3Zr3CoGa2", "space_group": "P-62m", "property": "magnetic ground state among collinear orders", "method": {"name": "r²SCAN", "program": "dft", "known_error": "On metals of V to Ni other than oxides and halides in our tests, it told rightly whether a magnet has a net moment or is an antiferromagnet in 82 of 96, made strong magnets' net moments 14% too large on average, and gave moments to 13 of 22 that have no magnetic order. Its competing phases and elements may have used any of our builds. Put on one zero, their energies agreed within 0.13 meV per atom in nine of ten, but about one magnetic run in fifty ended in another state."}, "notes": ["The moments are spins alone, and a site's is that within a sphere whose radius is about 0.4 of its atom's shortest bond.", "The values with spin–orbit coupling rest on a further run, with no atom moved and the spins started along c. All the others leave it out.", "Moments that are too large can reverse the polarisation's sign, as they do in iron.", "r²SCAN puts the magnetic metals Cr, Fe and Co too low in energy beside many of their compounds, so one that has been made can seem unstable, most of all where that element is among its competing phases.", "In our tests r²SCAN made most magnetic metals' net moments too large, a few by over half. A weak moment can be several times too large, and even a large one may not be real."], "caution": "Some of these results are doubtful; see the notes after them.", "structure": {"cell": {"a": 7.794, "c": 3.321}, "sites": [["Hf", "3f", 0.4023, 0, 0], ["Zr", "3g", 0.7499, 0, 0.5], ["Co", "1a", 0, 0, 0], ["Ga", "2d", "1/3", "2/3", 0.5]], "relaxed_in": "r²SCAN", "starting_structure": "a calculated one from the Open Quantum Materials Database"}, "values": {"magnetic_order": "ferromagnetic", "kind_of_order_is_decided_in_this_method": true, "net_moment_μB_per_formula_unit": 0.99, "magnetisation_T": 0.066, "site_moments_μB": {"Hf": 0.07, "Zr": 0.05, "Co": 0.14}, "spin_polarisation_at_fermi_level_percent": -11, "with_spin_orbit": {"sizes_of_spin_moments_μB": {"Co": 0.17}, "net_spin_moment_μB_per_formula_unit": 1.1}, "without_it_on_the_same_k_points": {"sizes_of_spin_moments_μB": {"Co": 0.18}, "net_spin_moment_μB_per_formula_unit": 1.17}, "list_of_orders": [{"order": "parallel spins", "energy_meV_per_magnetic_atom": -19.4}, {"order": "no moments", "energy_meV_per_magnetic_atom": 0}]}, "ground_state": {"method": "r²SCAN", "program": "dft", "energy_above_hull_meV_per_atom": 62}, "notes_on_the_results": {"notes": ["By their coarse meshes of k-points, the list's energies can be several meV off.", "The polarisation is averaged over about 0.1 eV, and is negative since it favours the minority spin.", "Another structure of this formula, one from OQMD in space group P-62m too but with its atoms arranged differently, lies 49 meV per atom below the crystal.", "DFT often gives a metal weak moments that the real one lacks, so this one's may not be real.", "This is the lowest state found from six collinear starts. The list's distances and energies, per Co, are from rougher runs with fewer k-points, on the structure relaxed from parallel spins. With the two compared states relaxed and with the full k-points, the best other state lies 9.5 meV per Co higher. Most of the moment lies outside the spheres of the atoms that count as magnetic, so these energies aren't couplings between those atoms' spins. The list leaves out further states, from −14.0 up."]}}